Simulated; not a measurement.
{"formula": "MnPt", "space_group": "P4/mmm", "property": "dilute substitutional solute", "of": {"solute": "Ge"}, "method": {"name": "r²SCAN supercell, relaxed in a fixed cell and corrected for its strain", "program": "dft", "known_error": "In pure non-magnetic metals, plain r²SCAN missed 22 measured heats of solution by 0.13 eV on average and up to 0.5, 32 changes of volume by 0.6 Å³ and up to 3.8, with transition metals' the worst, and 18 bindings with a vacancy by 0.07 eV and up to 0.2, and all three heats at saturation were 0.3 to 0.7 eV too high; no compound was checked; no magnet was checked in this functional."}, "notes": ["One atom of Ge took the place of one of Mn or Pt in an antiferromagnetic supercell of 48 atoms that repeats every 9.3 Å, and the atoms were relaxed in the fixed cell. Each of two unlike sites was calculated.", "No site between the atoms was calculated. Each relaxation kept its starting symmetry, so a lower form with less would have been missed. Zero-point motion and the entropy of vibrations are left out.", "The values leave out spin–orbit coupling.", "The remaining notes are on the crystal's structure and ground state.", "r²SCAN can give a metal moments that are too large, or that the real one lacks, and can choose the wrong order.", "r²SCAN's large moments on Mn made several metals' volumes over 5% too large in our tests."], "values": {"replaces": "Mn", "heat_of_solution_from_its_element_eV": 0.35, "chemical_potential_of_the_replaced_atom_for_that_heat_from_its_element_eV": -1.23, "heat_of_solution_at_saturation_eV": 1.0, "change_of_volume_Å3_per_solute_atom": 2.2}, "structure": {"cell": {"a": 2.834, "c": 3.659}, "sites": [["Mn", "1a", 0, 0, 0], ["Pt", "1d", 0.5, 0.5, 0.5]], "relaxed_in": "r²SCAN", "starting_structure": "a measured one from the Crystallography Open Database"}, "ground_state": {"method": "r²SCAN", "program": "dft", "energy_above_hull_meV_per_atom": 0, "magnetic_order": "antiferromagnetic"}, "notes_on_the_results": {"notes": ["Its heat of solution on Mn is 0.35 eV, counted from Ge (space group Fd-3m). That is for the growth of the host that favours the solute most, with a chemical potential, counted from the element at 0 K, of −1.23 eV for Mn, in equilibrium with solid Mn₃Pt₅ (structure by analogy). It would be 1.44 eV on Pt, in the growth that favours each. At saturation the heat on Mn is 1.00 eV, with chemical potentials, counted from the elements at 0 K, of −0.16 eV for Ge and −0.74 eV for Mn, in equilibrium with solid PtGe from the Materials Project. The higher that is, the less dissolves.", "Relaxing moves the nearest atoms: 8 Pt by 0.02 Å inwards on average; 4 Mn by 0.06 Å outwards on average. By the cell's stress and the host's bulk modulus, each atom of Ge would swell the crystal by 2.2 Å³, or 15% of a mean atom's volume. The Ge has next to no moment."]}, "run_times": {"this_property": ["Choice of a supercell: 3 s on 16 vCPUs (Intel Xeon).", "r²SCAN single point, 3 runs (4 atoms, 2,592 k-points, spin-polarised): 36 to 39 s each on 4 vCPUs (AMD EPYC), summing to 1.9 min.", "r²SCAN single point, 2 runs (48 atoms, 216 k-points, spin-polarised): 4.3 min each on 16 vCPUs (AMD EPYC).", "r²SCAN relaxation in a fixed cell, 4 runs (48 atoms, 3×3×3 k-mesh, spin-polarised): from 55 s (3 steps) to 72 s (4 steps) on 16 vCPUs (AMD EPYC), summing to 4.4 min.", "Together these used 3.6 vCPU-hours.", "Its runs, timed or not, include those on the perfect crystal, but not any shared ones behind its elements' energies and its competing phases."]}}